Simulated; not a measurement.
{"formula": "Si", "space_group": "Pm-3n", "property": "surface energy and band edges", "of": {"face": "(2 1 1)", "termination": "half a plane of Si, with half a plane of Si at 0.31 Å, half a plane of Si at 0.61 Å and Si at 1.10 Å beneath it as cut"}, "method": {"name": "r²SCAN on a slab, with HSE06 for the band edges that are marked so", "program": "dft", "known_error": "In our tests on ten faces, ionisation energies were on average 0.4 eV off in HSE06 and 0.8 in r²SCAN, and up to 1.1 and 1.7 too low (MgO), and seven faces' affinities 0.3 and 0.4 eV off on average, and up to 0.9 and 1.2; the surface energy is untested."}, "notes": ["The band edges are the crystal's own, and leave out the face's states in the gap.", "The cut isn't flat, but goes round some atoms.", "The cut breaks 7.9 Si–Si (2.34 to 2.39 Å) bonds per nm², for the two new faces together.", "The slab is bare and stoichiometric. A learned potential (PET-OMat) chose its cut and starting positions, from which r²SCAN relaxed it, with its middle held. A reconstruction may have been missed.", "The remaining notes are on the crystal's structure and ground state.", "The gap in r²SCAN is typically 20 to 30% too narrow, by our tests."], "caution": "Some of these results are doubtful; see the notes after them.", "structure": {"cell": {"a": 10.188}, "sites": [["Si", "6c", 0.25, 0, 0.5], ["Si", "16i", 0.1837, 0.1837, 0.1837], ["Si", "24k", 0, 0.3079, 0.1172]], "relaxed_in": "r²SCAN", "starting_structure": "a calculated one from the Alexandria database", "slab": {"atoms": 230, "thickness_A": 20.8, "surface_cell": {"a": 14.41, "b": 17.65, "gamma": 90.0}}}, "values": {"surface_energy_J_per_m2": 1.18, "ionisation_energy_eV": 5.67, "electron_affinity_eV": 4.26, "ionisation_energy_hse06_eV": 5.91, "electron_affinity_hse06_eV": 4.02, "gap_at_face_eV": 0.15, "filled_surface_states_above_valence_top_eV": 0.65, "empty_surface_states_below_conduction_bottom_eV": 0.62, "tensile_surface_stress_averaged_over_directions_N_per_m": -0.4, "outer_atoms_move_out_from_slab_middle_A": {"Si": 0.39}}, "measured": ["Measured on Si (Fd-3m): electron affinity 4.15 eV (approximate).", "Measured on Si (diamond, Fd-3m): electron affinity 4.05 eV (300 K).", "Measured on Si (diamond, Fd-3m): electron affinity 4.01 eV (300 K).", "Measured on Si (phase not stated): ionisation energy 5.15 eV (single crystal, cleaved surface, high-resistivity range, photoelectric threshold).", "Measured on Si (phase not stated): ionisation energy 5.1 eV (photoemission threshold).", "Measured on Si (Fd-3m): ionisation energy 5.33 eV.", "Measured on Si (Fd-3m): surface energy 1.24 J/m².", "Measured on Si (Fd-3m): surface energy 1.24 J/m² (single crystal, solid-vapour)."], "ground_state": {"method": "r²SCAN", "program": "dft", "energy_above_hull_meV_per_atom": 93, "magnetic_order": "none"}, "notes_on_the_results": {"notes": ["Relaxing forms new Si–Si bonds of 2.61 Å in place of severed ones.", "The face's states suggest that broken Si–Si bonds are left dangling, and a face that rebonds can have a far lower energy and other band edges.", "Another cut of this face gives 1.21 J/m².", "The remaining notes are on the crystal's structure and ground state.", "Another structure of this formula, a measured one (COD 4104917) in space group Fd-3m, lies 93 meV per atom below the crystal."]}, "run_times": {"this_property": ["The learned potential PET-OMat, first guess at the structure, which DFT may not use (46 atoms): 8 s on 4 vCPUs (Intel Xeon).", "The learned potential PET-OMat, screening and relaxations of candidate slabs, 4 runs: from 1.8 min (at most 128 atoms, 3 faces) to 7.4 min (at most 200 atoms, 4 faces) on 16 vCPUs, summing to 13 min.", "r²SCAN relaxation in a fixed cell, 16 runs (cell with vacuum): from 21 s (46 atoms, 4 k-points, 10 steps) to 6.2 min (230 atoms, 9 k-points, 7 steps) on 16 vCPUs, summing to 33 min.", "r²SCAN single point, 26 runs: from 9 s (46 atoms, 36 k-points) to 6.5 min (230 atoms, 16 k-points, cell with vacuum) on 16 vCPUs, summing to 37 min.", "r²SCAN single point, 3 runs (46 atoms): from 15 s (12 k-points) to 34 s (4 k-points, cell with vacuum) on 4 vCPUs, summing to 68 s.", "r²SCAN single point with band energies, 6 runs: from 5 s (46 atoms, 3×3×3 k-mesh, bands at 1 k-point) to 11 min (230 atoms, 4 k-points, bands at 14 k-points, cell with vacuum) on 16 vCPUs, summing to 27 min.", "r²SCAN single point with band energies (46 atoms, 2×2×2 k-mesh, bands at 1 k-point): 12 s on 4 vCPUs (AMD EPYC).", "HSE06 single point with band energies (46 atoms, 3×3×3 k-mesh, bands at 3 k-points): 49 s on 32 vCPUs (Intel Xeon).", "HSE06 single point, 6 runs (cell with vacuum): from 59 s (46 atoms, 4 k-points) to 9.5 min (138 atoms, 4 k-points) on 16 vCPUs, summing to 21 min.", "Together these used 35 vCPU-hours.", "These runs were for 6 cuts of its faces together."]}}